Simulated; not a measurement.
{"formula": "Cu5AgZn2", "space_group": "Amm2", "property": "orbital make-up of the electronic states", "method": {"name": "r²SCAN, with Löwdin's projections of the states", "program": "our DFT code", "known_error": "In our tests on 61 crystals, our DFT code and VASP agreed within 0.05 eV on a centre and 1 point on a share nine times in ten, but another choice of orbitals often changes a share by 10 to 60% of itself, and typically moves a centre by 0.1 eV, or by 0.3 for an early metal's d and 0.7 for a metal's p."}, "notes": ["Our DFT code projects the states on free atoms' orbitals, made orthogonal by Löwdin's method, and our own script averages over energy, so counts and shares are approximate.", "A shell's centre is the mean energy of the middle 80% of its filled states, over all its element's atoms, and its marks are the means around their 10% and 90% points. Its count includes its share of the bonds, so a formally empty shell has one too.", "In our tests against measurement (in arXiv:1505.05245 and arXiv:2007.11150), r²SCAN put the d states of Zn and Cd 1.6 to 3.2 eV too high.", "Energies are from the Fermi level, and states are counted down to −12 eV, or −17 for Zn 3d. A shell may have gaps between its marks, so its centre is a mean and needn't be a level. Weight in a distant band can pull a mark far out, and the centre too.", "Densities of states are of both spins, and are converged to about 5%, except beside narrow peaks and in dips. Those at the Fermi level are averaged over about 0.1 eV, so beside a steep edge they take in its tail."], "caution": "Some of these results are doubtful; see the notes after them.", "structure": {"cell": {"a": 4.256, "b": 5.232, "c": 9.117}, "sites": [["Cu", "2a", 0, 0, 0], ["Cu", "4d", 0, 0.2431, 0.2554], ["Cu", "4e", 0.5, 0.2465, 0.9173], ["Ag", "2b", 0.5, 0, 0.6678], ["Zn", "2a", 0, 0, 0.4948], ["Zn", "2b", 0.5, 0, 0.1671]], "relaxed_in": "r²SCAN", "starting_structure": "a calculated one from the Open Quantum Materials Database"}, "values": {"filled_shells": {"Cu 3d": {"electrons_per_atom": 9.8, "centre_eV": -3.05, "lower_mark_eV": -4.4, "upper_mark_eV": -2.1}, "Ag 4d": {"electrons_per_atom": 9.8, "centre_eV": -5.66, "lower_mark_eV": -7.0, "upper_mark_eV": -3.4}, "Zn 3d": {"electrons_per_atom": 10.0, "centre_eV": -7.67, "lower_mark_eV": -7.9, "upper_mark_eV": -6.9}}, "states_at_the_fermi_level_per_eV_per_atom": 0.25, "mean_states_per_eV_per_atom_in_ranges_from_the_fermi_level": {"−1.5 to 0 eV": 0.3, "−0.3 to 0 eV": 0.28, "0 to 0.3 eV": 0.23, "0 to 1.5 eV": 0.26}, "shares_at_the_fermi_level_percent": {"Cu 3d": 20, "Ag 4d": 2, "Zn 3d": 1, "the rest": 78}, "states_at_the_fermi_level_per_eV_per_atom_of_its_element": {"Cu 3d": 0.077, "Ag 4d": 0.041, "Zn 3d": 0.006}}, "ground_state": {"method": "r²SCAN", "program": "our DFT code", "energy_above_hull_meV_per_atom": 54, "magnetic_order": "none"}, "notes_on_the_results": {"notes": ["Within 1.5 eV of the Fermi level the density of states, per eV and atom and averaged over about 0.1 eV, is highest (0.37) at −0.70 eV. Within 1.5 eV of the Fermi level it is lowest (0.23) at +0.10 eV.", "The rest of the states lies in shells that aren't named, such as most elements' outer s, or in no orbital, as between the atoms. At the Fermi level it is so large that the named shells are a poor description. Most metals' empty p shells aren't projected on, so their neighbours' counts and shares take in part of that weight."]}, "run_times": {"this_property": ["Our DFT code, r²SCAN single point with density of states (8 atoms, 8×8×8 k-mesh, 3,600-point k-mesh for the density of states): 58 s on 16 vCPUs (AMD EPYC)."]}}